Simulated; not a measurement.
{"formula": "V2MnRu5", "space_group": "I4/mmm", "property": "optical response and colour of a metal", "method": {"name": "r²SCAN", "program": "dft", "known_error": "In our tests on 21 metals, its reflectance near 633 nm missed the measured one by 4 percentage points in the median, but by 19 to 28 in copper, TiN and AuAl₂, and in an earlier test by 38 in VN."}, "notes": ["The spectrum is that of independent particles, without local fields or spin–orbit coupling. The free electrons' damping isn't calculated, but taken as 0.1 eV. The transitions between bands are smeared by 0.1 eV, and their lifetimes, which would smooth peaks and dips, are left out.", "A reflectance is a flat surface's at normal incidence, and the colour is that of its mirror reflection in daylight. They and ε are means over polarisations. The film is free-standing and has that mean ε, and the sunlight is AM1.5G. The sphere is far smaller than the wavelength, and a value for a range is a mean over photon energy.", "These are the figures of the magnetic order that is given, and can change much with that order. The plasma energy and colour can be far off if the moments are false.", "The lowest plasmon is taken as the first energy at which ε₁ rises through zero with an ε₂ under 2, or under 5 if that zero is sharp. The strongest peak of energy loss can lie far higher. Over 8 eV ε₁ often grazes zero, so the plasmon can be many eV wide, and another zero could have counted. Its energy hasn't been tested against measurement.", "The remaining notes are on the crystal's structure and ground state.", "r²SCAN can give a metal moments that are too large, or that the real one lacks, and can choose the wrong order."], "caution": "The crystal's structure or ground state is in some doubt; see the notes after the results.", "values": {"unscreened_plasma_energy_of_free_electrons_eV": 5.73, "least_unscreened_plasma_energy_over_polarisations_eV": 5.62, "polarisation_of_plasmon_and_onset": "none, as they are those of the mean ε", "lowest_plasmon_eV": 9.91, "interband_onset_eV": null, "reflectance_percent": {"450 nm": 68, "550 nm": 68, "633 nm": 68, "650 nm": 68}, "permittivity_at_633_nm": {"ε1": -8.9, "ε2": 40}, "interband_ε2": {"0.5 eV": 135, "0.75 eV": 78, "1 eV": 55, "1.25 eV": 51, "1.5 eV": 46, "2 eV": 39, "3 eV": 27, "5 eV": 8.7}, "plasmonic_quality_−ε1/ε2_at_633_nm": 0.22, "colour_CIELAB": {"L*": 86, "a*": 0, "b*": 0, "C*": 0}, "sunlight_absorbed_by_an_opaque_piece_percent": 28, "daylight_through_a_10_nm_film_percent": 10, "width_of_hyperbolic_range_eV": 0.0, "absorption_of_a_small_sphere_in_water_um2_per_um3": {"400 to 700 nm": 7.5, "700 to 1350 nm": 2.7}, "mean_interband_ε2_from_800_to_2500_nm": 66}, "structure": {"cell": {"a": 5.405, "c": 7.356}, "sites": [["V", "4c", 0, 0.5, 0], ["Mn", "2a", 0, 0, 0], ["Ru", "2b", 0, 0, 0.5], ["Ru", "8f", 0.25, 0.25, 0.25]], "relaxed_in": "r²SCAN", "starting_structure": "a calculated one from the Alexandria database"}, "ground_state": {"method": "r²SCAN", "program": "dft", "energy_above_hull_meV_per_atom": 158, "magnetic_order": "ferrimagnetic", "kind_of_order_is_decided_in_this_method": false}, "notes_on_the_results": {"notes": ["The free electrons' plasma energy is 5.73 eV (5.8 across c and 5.6 along c). With the transitions between bands, the lowest plasmon lies at 9.91 eV, where the mean ε₁ rises through zero and ε₂, with the free electrons' part, is 1.4.", "The mean ε₂ of the transitions between bands is already over 1 at 0.3 eV, the lowest energy that is looked at, so no onset is given. A clear window, in which it stays under 1 just above the plasmon, is looked for only where the plasmon lies under 5 eV.", "The absorption of a small sphere of it in water has no strong, clear peak between 0.5 and 5 eV, but rises to 43 μm² per μm³ by 5 eV. The sphere's plasmon needs ε₁ near −3.5 and a small ε₂.", "The remaining notes are on the crystal's structure and ground state.", "The magnetic order is undecided, since the lowest states are too close to rank with confidence."]}, "run_times": {"this_property": ["r²SCAN single point with independent-particle optics (8 atoms, 1,024 k-points, 139 bands, k·p interpolation between the k-points, spin-polarised): 7.3 min on 4 vCPUs (Intel Xeon)."]}}